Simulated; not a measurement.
{"formula": "C14H34N12O12S4", "space_group": "P-1", "property": "effective masses", "method": {"name": "r²SCAN+rVV10 without spin–orbit coupling or phonons, as the bare bands' conductivity masses, averaged over each edge's carriers at 300 K", "program": "The DFT code and BoltzTraP2 26.3.1"}, "notes": ["A carrier's mass is the harmonic mean over directions.", "The distance to the next band is the least at one k-point, among the states within 0.1 eV of the edge.", "A density-of-states mass gives the effective density of states at 300 K, and can lie under the conductivity mass where a band isn't parabolic.", "Values are capped at 50 mₑ. A heavier mass is only rough, and the interpolation's noise can make it far too light.", "Coordinates of k are in the reciprocal axes of the conventional cell.", "The remaining notes are on the crystal's structure and ground state.", "In a crystal of molecules, the gap in r²SCAN+rVV10 was typically 35 to 45% narrower than by G₀W₀ in our tests."], "values": {"electron_mass_mₑ": 30, "electron_masses_by_direction_mₑ": {"at 13° from [11−1]": 12, "at 20° from [1−10]": "over 50", "at 15° from [101]": "over 50"}, "electron_density_of_states_mass_mₑ": 13, "effective_density_of_conduction_states_at_300_K_per_cm3": 1.2e+21, "conduction_bottom_at": "zone-boundary point k = (0.5, 0, 0)", "distance_to_the_next_conduction_band_eV": 0.22, "hole_mass_mₑ": 15, "hole_masses_by_direction_mₑ": {"at 6° from [10−1]": 8.2, "at 11° from the normal to the ac plane": 21, "at 22° from [101]": 34}, "hole_density_of_states_mass_mₑ": 8.1, "effective_density_of_valence_states_at_300_K_per_cm3": 5.8e+20, "valence_top_at": "zone-boundary point k = (0.5, 0, 0)", "distance_to_the_next_valence_band_eV": 0.0}, "structure": {"cell": {"a": 7.401, "b": 9.694, "c": 9.832, "alpha": 76.35, "beta": 82.81, "gamma": 87.52}, "sites": [["C", "2i", 0.0016, 0.3877, 0.1211], ["C", "2i", 0.0131, 0.2672, 0.2472], ["C", "2i", 0.0487, 0.7039, 0.2215], ["C", "2i", 0.1619, 0.448, 0.0455], ["C", "2i", 0.1643, 0.5591, 0.9262], ["C", "2i", 0.3439, 0.6173, 0.853], ["C", "2i", 0.4908, 0.1052, 0.6228], ["H", "2i", 0.0741, 0.4558, 0.6313], ["H", "2i", 0.105, 0.7385, 0.6737], ["H", "2i", 0.1028, 0.1676, 0.9177], ["H", "2i", 0.1354, 0.2743, 0.2966], ["H", "2i", 0.1601, 0.5419, 0.3559], ["H", "2i", 0.2255, 0.2933, 0.7911], ["H", "2i", 0.2058, 0.8323, 0.0658], ["H", "2i", 0.2182, 0.1152, 0.6059], ["H", "2i", 0.2332, 0.8843, 0.3913], ["H", "2i", 0.2892, 0.4059, 0.0826], ["H", "2i", 0.3265, 0.714, 0.1876], ["H", "2i", 0.3365, 0.729, 0.7993], ["H", "2i", 0.3397, 0.7407, 0.4967], ["H", "2i", 0.3513, 0.2449, 0.4837], ["H", "2i", 0.3532, 0.9637, 0.7827], ["H", "2i", 0.411, 0.0365, 0.2144], ["H", "2i", 0.4436, 0.606, 0.9279], ["O", "2i", 0.0182, 0.9911, 0.3355], ["O", "2i", 0.124, 0.9083, 0.8775], ["O", "2i", 0.2056, 0.0957, 0.1143], ["O", "2i", 0.3115, 0.5548, 0.6129], ["O", "2i", 0.382, 0.4081, 0.3341], ["O", "2i", 0.4533, 0.3766, 0.7873], ["N", "2i", 0.0436, 0.5996, 0.3399], ["N", "2i", 0.1049, 0.2439, 0.8274], ["N", "2i", 0.2067, 0.7595, 0.1583], ["N", "2i", 0.347, 0.84, 0.433], ["N", "2i", 0.3412, 0.1602, 0.5677], ["N", "2i", 0.4791, 0.9925, 0.7318], ["S", "2i", 0.0305, 0.0976, 0.2017], ["S", "2i", 0.4395, 0.5278, 0.7191]], "relaxed_in": "r²SCAN+rVV10", "starting_structure": "a measured one from the Crystallography Open Database"}, "ground_state": {"method": "r²SCAN+rVV10", "program": "dft", "energy_above_hull_meV_per_atom": 86, "magnetic_order": "none"}, "notes_on_the_results": {"notes": ["Electrons, whose edge lies at the zone-boundary point k = (0.5, 0, 0): 12.1 mₑ at 13° from [11−1], 72 at 20° from [1−10] and 240 at 15° from [101], with a harmonic mean of 29.8. Their density-of-states mass, with all bands and valleys, is 12.9 mₑ. At the edge's own wavevector, the next band lies 0.33 eV higher. Among the states within 0.1 eV of the edge, that vertical distance falls to about 0.22 eV."], "on_the_method": {"known_error": "We have no test on crystals of molecules or on bands as narrow as its electrons' and holes', whose masses depend strongly on the functional, and whose real carriers often hop as small polarons."}}, "run_times": {"this_property": ["r²SCAN+rVV10 single point with band energies, 4 runs (76 atoms, 18 k-points): from 22 s (bands at 46 k-points) to 80 s (bands at 320 k-points) on 16 vCPUs, summing to 3.4 min.", "BoltzTraP2, band interpolation and Boltzmann transport (76 atoms, 6 bands, 294 irreducible k-points): 2 s on 4 vCPUs (Intel Xeon).", "Together these used 55 vCPU-minutes."]}}